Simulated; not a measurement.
{"material": "amorphous AlN on monolayer MoS₂", "family": "amorphous insulators on monolayer channels", "design": {"channel": "MoS2", "host": "Al", "guest": null, "share": 0.3, "nitrogen": 1}, "what": "one periodic stack of amorphous AlN and monolayer MoS₂, with two interfaces", "formula": "Al79Mo12H8N81OS24", "method": "A stack is periodic, with one perfect trigonal prismatic sheet of 12 formula units between the two faces of a film of the insulator. The film was melted and quenched alone by the learned potential PET-MAD, with every mass set to 25 u, and four hydrogens on each face, which extra anions balance (two H₂O in an oxide). Restraints kept it within 21 Å, the anions apart, and each hydrogen on an anion near its face. That potential, with D3's dispersion, laid the sheet on the film and set the stack's height. Then r²SCAN+rVV10 relaxed its atoms for up to about eight steps at Γ, and r²SCAN at one other k-point lined up the sheet and the film's middle by the potentials at their atoms. The insulator's edges are medians over 6 cells of the glass alone, which PET-MAD quenched and r²SCAN relaxed. They are from PBE0 with 1/ε∞ of exact exchange, in one snapshot of PET-MAD's zero-point and 300 K vibrations. The sheet is cut from the 2H crystal, as r²SCAN+rVV10 relaxes that. Its edges are the free sheet's in HSE06, each moved as spin–orbit coupling moves r²SCAN's. The code is our DFT code, but for the crystal, the spin–orbit shifts and the glass's ε∞, which are VASP's.", "check_against_measurements": {"summary": "This method failed its check, against 20 barriers for holes by photoemission on MoS₂ and WS₂ of one or more layers. A change of insulator was 1.31 eV off (root mean square), where 0.5 was allowed and predicting no change gives 1.28. The values were 1.0 eV off, and the worst, one each of TiO₂ and ZnO, 2.5 eV. Three changes of channel on silica were 0.95 eV off, against 0.57. Six conduction edges by internal photoemission were from 0.4 eV too low to 1.4 eV too high. These figures are from before hydrogen was tethered to the anions in the melt. The channel's gap, which the barrier for electrons subtracts, is unchecked, as are the density, the permittivity and the bonds.", "properties": {}}, "caveats": ["The barriers rest on the dipoles of the film's faces, which the potential and the assumed amount of hydrogen set, and the standard errors leave that out. The potential feels no long-range field, and nothing keeps a film unpolarised. So a stack's barriers are for the film's middle, between faces whose own can differ by 2 eV. An insulator that is grown on a sheet may meet it quite differently, and its screening of the sheet's gap isn't included.", "A stack has a gap if r²SCAN gives it over 0.3 eV at its one k-point. The others are averaged in, and the mean is unsound if they are the majority.", "By our own rule, a cell is partly crystallised if its cations' strongest Bragg peak is over half a perfect crystal's. Glassy ones have 0.15 to 0.4 of it, and some lie between.", "The hybrid's gaps of these glasses can miss those of real films by about 2 eV either way. Silica's is 9.9 eV against a measured 8.9 (Afanas'ev and Stesmans, 2000).", "The quick quench leaves defects in some films, such as molecules of water, or silicon with under four anions."], "this_stack": {"electron_barrier_ev": 1.778, "hole_barrier_ev": -0.228, "r2scan_gap_at_one_k_point_ev": 0.362}, "mean_of_all_stacks": {"electron_barrier_ev": 1.31, "hole_barrier_ev": 0.24, "percent_with_a_gap": 68.75}, "partly_crystallised": false, "strongest_bragg_peak_of_the_cations": 0.154, "closest_pair_across_without_hydrogen": {"atoms": "S–N", "angstrom": 3.19}, "hydrogens_on_no_anion": 0, "quench_ps": 14.4, "structure_from_learned_potential": {"lattice_angstrom": [[11.0, 0.0, 0.0], [-5.5, 9.526, 0.0], [0.0, 0.0, 27.559]], "sites_fractional": [["Mo", 0.1535, 0.6636, 0.046], ["S", 0.8204, 0.3306, 0.9914], ["S", 0.8209, 0.3308, 0.1037], ["Mo", 0.3204, 0.9962, 0.0481], ["S", 0.9857, 0.6637, 0.9905], ["S", 0.9876, 0.6631, 0.1032], ["Mo", 0.1538, 0.1635, 0.0474], ["S", 0.8214, 0.8311, 0.9906], ["S", 0.8186, 0.8291, 0.1033], ["Mo", 0.3189, 0.4951, 0.0452], ["S", 0.9863, 0.1634, 0.9914], ["S", 0.9871, 0.1643, 0.1037], ["Mo", 0.4872, 0.8305, 0.0463], ["S", 0.1515, 0.4958, 0.9891], ["S", 0.1545, 0.4983, 0.1015], ["Mo", 0.4865, 0.3299, 0.0472], ["S", 0.1552, 0.9963, 0.9919], ["S", 0.1531, 0.9969, 0.1042], ["Mo", 0.6538, 0.6627, 0.0461], ["S", 0.3199, 0.3276, 0.9901], ["S", 0.3202, 0.3318, 0.1032], ["Mo", 0.8199, 0.9966, 0.0474], ["S", 0.4877, 0.6639, 0.9894], ["S", 0.4849, 0.6614, 0.1008], ["Mo", 0.6534, 0.1628, 0.0476], ["S", 0.3208, 0.8318, 0.9903], ["S", 0.3202, 0.8282, 0.1033], ["Mo", 0.8198, 0.4967, 0.0472], ["S", 0.4849, 0.1621, 0.9918], ["S", 0.4872, 0.1642, 0.1042], ["Mo", 0.9867, 0.8298, 0.0474], ["S", 0.6534, 0.4951, 0.9903], ["S", 0.6533, 0.4976, 0.1034], ["Mo", 0.9869, 0.3304, 0.0469], ["S", 0.6548, 0.9972, 0.9908], ["S", 0.6529, 0.9955, 0.1039], ["N", 0.7249, 0.2637, 0.4907], ["Al", 0.314, 0.7461, 0.3448], ["N", 0.54, 0.0228, 0.6306], ["N", 0.3612, 0.2426, 0.319], ["Al", 0.1617, 0.2796, 0.4244], ["Al", 0.9778, 0.5747, 0.7874], ["N", 0.0391, 0.8291, 0.4129], ["N", 0.3422, 0.4086, 0.3952], ["N", 0.2229, 0.932, 0.2567], ["N", 0.818, 0.5718, 0.7581], ["Al", 0.6462, 0.5939, 0.5123], ["N", 0.0101, 0.5512, 0.4967], ["Al", 0.6758, 0.88, 0.3535], ["Al", 0.2206, 0.607, 0.6256], ["N", 0.8387, 0.5517, 0.4171], ["N", 0.0351, 0.0322, 0.8885], ["N", 0.2674, 0.436, 0.7336], ["Al", 0.6101, 0.9785, 0.7936], ["N", 0.7563, 0.0831, 0.3552], ["N", 0.5731, 0.2352, 0.3949], ["N", 0.335, 0.9442, 0.3451], ["Al", 0.9001, 0.0203, 0.8416], ["Al", 0.9473, 0.6934, 0.4658], ["Al", 0.1309, 0.7042, 0.5357], ["N", 0.0411, 0.9737, 0.3119], ["Al", 0.3103, 0.9272, 0.7907], ["Al", 0.5611, 0.8487, 0.2574], ["N", 0.4399, 0.8866, 0.8253], ["Al", 0.7818, 0.2544, 0.8447], ["N", 0.8521, 0.8583, 0.7105], ["Al", 0.8999, 0.5232, 0.6131], ["N", 0.6325, 0.5824, 0.5758], ["Al", 0.4159, 0.0408, 0.4035], ["N", 0.5528, 0.6333, 0.7567], ["Al", 0.6693, 0.9783, 0.6045], ["Al", 0.264, 0.3461, 0.3274], ["Al", 0.4733, 0.5798, 0.3569], ["Al", 0.1089, 0.9941, 0.454], ["N", 0.8295, 0.3441, 0.5926], ["N", 0.9255, 0.4597, 0.8443], ["N", 0.0248, 0.0315, 0.7952], ["N", 0.0158, 0.5011, 0.7278], ["N", 0.6379, 0.9506, 0.7284], ["Al", 0.4962, 0.0867, 0.8522], ["N", 0.1806, 0.1156, 0.6982], ["Al", 0.6961, 0.6925, 0.2456], ["Al", 0.9703, 0.8752, 0.5391], ["Al", 0.953, 0.2694, 0.6068], ["N", 0.4802, 0.7495, 0.3741], ["Al", 0.3981, 0.968, 0.5858], ["N", 0.5364, 0.6971, 0.2169], ["N", 0.7768, 0.0147, 0.4544], ["Al", 0.4507, 0.7695, 0.4387], ["N", 0.5581, 0.3011, 0.6062], ["N", 0.673, 0.5116, 0.2553], ["Al", 0.6998, 0.2165, 0.3574], ["Al", 0.1075, 0.5242, 0.4426], ["Al", 0.6443, 0.057, 0.4834], ["N", 0.0486, 0.0953, 0.4082], ["N", 0.6351, 0.816, 0.6333], ["Al", 0.5318, 0.6494, 0.6058], ["Al", 0.5585, 0.1917, 0.7435], ["Al", 0.0162, 0.6757, 0.377], ["N", 0.5727, 0.4, 0.4875], ["N", 0.5481, 0.6807, 0.4769], ["N", 0.892, 0.8193, 0.2303], ["N", 0.19, 0.4453, 0.2195], ["Al", 0.695, 0.8239, 0.7501], ["Al", 0.3483, 0.5878, 0.2487], ["N", 0.4192, 0.1197, 0.5362], ["Al", 0.6123, 0.4799, 0.6295], ["N", 0.3056, 0.0843, 0.4452], ["Al", 0.1284, 0.079, 0.6305], ["Al", 0.3718, 0.1849, 0.5922], ["N", 0.2905, 0.6089, 0.4658], ["N", 0.2498, 0.2807, 0.8062], ["Al", 0.7423, 0.8246, 0.4554], ["Al", 0.3889, 0.9324, 0.2782], ["Al", 0.3809, 0.5017, 0.4589], ["Al", 0.419, 0.5886, 0.7045], ["N", 0.7765, 0.8096, 0.3888], ["N", 0.7084, 0.8418, 0.2905], ["N", 0.8481, 0.0933, 0.6395], ["Al", 0.4671, 0.3225, 0.3767], ["N", 0.9027, 0.1308, 0.247], ["Al", 0.1875, 0.1024, 0.8346], ["Al", 0.6222, 0.5087, 0.7557], ["N", 0.2654, 0.0013, 0.6234], ["Al", 0.6578, 0.2237, 0.6336], ["N", 0.6478, 0.1813, 0.8918], ["Al", 0.8217, 0.8967, 0.6454], ["Al", 0.9006, 0.3625, 0.522], ["Al", 0.7929, 0.1252, 0.7034], ["Al", 0.0925, 0.8215, 0.6268], ["Al", 0.6071, 0.2879, 0.537], ["Al", 0.0889, 0.383, 0.7079], ["N", 0.6391, 0.1607, 0.799], ["N", 0.2691, 0.3204, 0.4852], ["N", 0.3196, 0.0535, 0.8355], ["Al", 0.0199, 0.8189, 0.2762], ["O", 0.733, 0.9191, 0.8129], ["N", 0.0988, 0.3293, 0.3173], ["N", 0.0195, 0.3355, 0.418], ["N", 0.0834, 0.6586, 0.6019], ["Al", 0.2878, 0.4129, 0.6178], ["N", 0.5792, 0.0262, 0.2643], ["Al", 0.3746, 0.6834, 0.5267], ["N", 0.4576, 0.5003, 0.654], ["N", 0.9216, 0.6664, 0.3198], ["Al", 0.387, 0.2411, 0.4846], ["N", 0.825, 0.7443, 0.4969], ["N", 0.3272, 0.7095, 0.6841], ["Al", 0.4803, 0.9077, 0.6889], ["Al", 0.8962, 0.714, 0.7068], ["N", 0.3295, 0.8199, 0.5424], ["N", 0.9716, 0.1976, 0.7315], ["N", 0.1358, 0.6042, 0.3751], ["N", 0.9461, 0.2226, 0.8433], ["Al", 0.8275, 0.4432, 0.71], ["Al", 0.0587, 0.2209, 0.7909], ["Al", 0.8978, 0.9719, 0.2684], ["Al", 0.0222, 0.409, 0.3523], ["Al", 0.3225, 0.4701, 0.7983], ["Al", 0.2511, 0.991, 0.6936], ["N", 0.233, 0.2359, 0.5917], ["N", 0.976, 0.8989, 0.6099], ["Al", 0.7684, 0.6372, 0.3738], ["Al", 0.2924, 0.711, 0.8276], ["Al", 0.5131, 0.4271, 0.2902], ["N", 0.0935, 0.8012, 0.6943], ["N", 0.5012, 0.3264, 0.7419], ["N", 0.7166, 0.2515, 0.6983], ["Al", 0.7645, 0.1331, 0.2821], ["Al", 0.2416, 0.046, 0.3128], ["Al", 0.8687, 0.0749, 0.5154], ["Al", 0.1376, 0.2275, 0.5325], ["Al", 0.1682, 0.6914, 0.7202], ["N", 0.1666, 0.7323, 0.7882], ["Al", 0.3132, 0.2822, 0.7377], ["N", 0.5948, 0.5025, 0.3559], ["Al", 0.004, 0.0338, 0.73], ["N", 0.1118, 0.8476, 0.5091], ["N", 0.344, 0.5849, 0.5824], ["Al", 0.0581, 0.3002, 0.2538], ["N", 0.6909, 0.0108, 0.5416], ["Al", 0.0637, 0.4113, 0.857], ["N", 0.1195, 0.4079, 0.6406], ["Al", 0.6976, 0.3766, 0.4437], ["Al", 0.3222, 0.955, 0.4941], ["N", 0.464, 0.9459, 0.4519], ["N", 0.3973, 0.0026, 0.7286], ["Al", 0.8952, 0.1332, 0.4065], ["Al", 0.7998, 0.4931, 0.2927], ["N", 0.0248, 0.044, 0.5113], ["Al", 0.9741, 0.927, 0.3743], ["N", 0.2441, 0.5347, 0.8425], ["N", 0.8016, 0.5545, 0.6602], ["N", 0.9902, 0.2622, 0.5404], ["N", 0.3638, 0.7494, 0.2792], ["N", 0.4011, 0.507, 0.2965], ["N", 0.8287, 0.3468, 0.3147], ["H", 0.1766, 0.4514, 0.1835], ["H", 0.5322, 0.6986, 0.1801], ["H", 0.9192, 0.8298, 0.1946], ["H", 0.2221, 0.9655, 0.2222], ["H", 0.0261, 0.9416, 0.9018], ["H", 0.8997, 0.508, 0.8707], ["H", 0.0476, 0.0913, 0.9185], ["H", 0.653, 0.1865, 0.9282]]}, "structure_after_r2scan": {"lattice_angstrom": [[11.0, 0.0, 0.0], [-5.5, 9.526, 0.0], [0.0, 0.0, 27.559]], "sites_fractional": [["Mo", 0.0694, 0.6281, 0.0536], ["S", 0.7364, 0.2966, 0.9994], ["S", 0.7368, 0.2944, 0.1119], ["Mo", 0.2373, 0.9611, 0.0546], ["S", 0.9013, 0.6272, 0.9977], ["S", 0.9043, 0.6282, 0.1114], ["Mo", 0.069, 0.1277, 0.054], ["S", 0.7368, 0.7946, 0.9975], ["S", 0.7361, 0.7944, 0.1105], ["Mo", 0.2352, 0.46, 0.0528], ["S", 0.9021, 0.1275, 0.9972], ["S", 0.9027, 0.1275, 0.1111], ["Mo", 0.4027, 0.7943, 0.0536], ["S", 0.0677, 0.4601, 0.9964], ["S", 0.0691, 0.4611, 0.1095], ["Mo", 0.4027, 0.2942, 0.0542], ["S", 0.0701, 0.9595, 0.9986], ["S", 0.0704, 0.9619, 0.1111], ["Mo", 0.5689, 0.6273, 0.0538], ["S", 0.2362, 0.2929, 0.9969], ["S", 0.2354, 0.2948, 0.1104], ["Mo", 0.7362, 0.9613, 0.0541], ["S", 0.4032, 0.6279, 0.9966], ["S", 0.3996, 0.6257, 0.1093], ["Mo", 0.5697, 0.1277, 0.055], ["S", 0.2364, 0.7952, 0.9971], ["S", 0.2364, 0.7934, 0.1108], ["Mo", 0.7359, 0.4619, 0.0553], ["S", 0.4039, 0.1277, 0.9978], ["S", 0.4029, 0.1281, 0.1115], ["Mo", 0.9028, 0.7938, 0.0546], ["S", 0.57, 0.4606, 0.9978], ["S", 0.5681, 0.4615, 0.1114], ["Mo", 0.9023, 0.2937, 0.0542], ["S", 0.5699, 0.9621, 0.9976], ["S", 0.569, 0.9597, 0.1112], ["N", 0.7412, 0.2705, 0.4898], ["Al", 0.332, 0.7551, 0.3429], ["N", 0.5585, 0.0303, 0.6293], ["N", 0.3798, 0.2505, 0.317], ["Al", 0.1793, 0.2872, 0.4223], ["Al", 0.9947, 0.5812, 0.7856], ["N", 0.0573, 0.8368, 0.4111], ["N", 0.36, 0.4165, 0.3931], ["N", 0.2408, 0.9403, 0.2552], ["N", 0.835, 0.5789, 0.7567], ["Al", 0.6635, 0.6021, 0.5107], ["N", 0.0258, 0.557, 0.4956], ["Al", 0.6932, 0.8879, 0.3517], ["Al", 0.2403, 0.6152, 0.6238], ["N", 0.8567, 0.5596, 0.4154], ["N", 0.0535, 0.0457, 0.8884], ["N", 0.2851, 0.4432, 0.7326], ["Al", 0.628, 0.9858, 0.7921], ["N", 0.7741, 0.0913, 0.353], ["N", 0.5918, 0.244, 0.3931], ["N", 0.3538, 0.9523, 0.3434], ["Al", 0.9179, 0.0294, 0.8404], ["Al", 0.9653, 0.7021, 0.4638], ["Al", 0.1486, 0.7105, 0.5341], ["N", 0.0585, 0.9821, 0.3103], ["Al", 0.3268, 0.934, 0.7893], ["Al", 0.5794, 0.8579, 0.2554], ["N", 0.4574, 0.8937, 0.8239], ["Al", 0.7979, 0.2586, 0.8436], ["N", 0.8705, 0.8657, 0.7094], ["Al", 0.9203, 0.5297, 0.6128], ["N", 0.6522, 0.5897, 0.5742], ["Al", 0.4348, 0.0492, 0.402], ["N", 0.5693, 0.6402, 0.756], ["Al", 0.6878, 0.9852, 0.6032], ["Al", 0.283, 0.3534, 0.3252], ["Al", 0.4908, 0.5871, 0.3548], ["Al", 0.1265, 0.002, 0.4521], ["N", 0.8505, 0.351, 0.5928], ["N", 0.9409, 0.465, 0.8429], ["N", 0.0432, 0.0391, 0.7945], ["N", 0.0327, 0.5079, 0.7264], ["N", 0.6555, 0.9576, 0.7272], ["Al", 0.5133, 0.089, 0.8509], ["N", 0.1986, 0.1228, 0.697], ["Al", 0.7142, 0.7017, 0.2439], ["Al", 0.988, 0.8828, 0.5372], ["Al", 0.973, 0.276, 0.6056], ["N", 0.4977, 0.757, 0.3722], ["Al", 0.4166, 0.9757, 0.5842], ["N", 0.5544, 0.7058, 0.2149], ["N", 0.7951, 0.023, 0.4528], ["Al", 0.4668, 0.777, 0.4366], ["N", 0.5774, 0.3081, 0.604], ["N", 0.6911, 0.5193, 0.2524], ["Al", 0.7192, 0.2258, 0.3559], ["Al", 0.1229, 0.5307, 0.4409], ["Al", 0.662, 0.0636, 0.4822], ["N", 0.0662, 0.1027, 0.4065], ["N", 0.6542, 0.8229, 0.6321], ["Al", 0.5514, 0.6564, 0.6043], ["Al", 0.5755, 0.1984, 0.7423], ["Al", 0.0333, 0.683, 0.375], ["N", 0.5893, 0.4072, 0.486], ["N", 0.563, 0.688, 0.4758], ["N", 0.9098, 0.8285, 0.2284], ["N", 0.2064, 0.4575, 0.2174], ["Al", 0.7125, 0.8307, 0.7486], ["Al", 0.3667, 0.5974, 0.2474], ["N", 0.4355, 0.1255, 0.535], ["Al", 0.6313, 0.4867, 0.6275], ["N", 0.3234, 0.0914, 0.4439], ["Al", 0.1469, 0.0858, 0.6289], ["Al", 0.3902, 0.1919, 0.5908], ["N", 0.3064, 0.6169, 0.4641], ["N", 0.2684, 0.288, 0.805], ["Al", 0.7595, 0.8324, 0.4536], ["Al", 0.4079, 0.942, 0.2762], ["Al", 0.3963, 0.5094, 0.4569], ["Al", 0.4363, 0.5955, 0.703], ["N", 0.794, 0.8174, 0.3871], ["N", 0.7262, 0.85, 0.2885], ["N", 0.8674, 0.0998, 0.6383], ["Al", 0.4862, 0.3315, 0.3746], ["N", 0.9215, 0.1403, 0.2443], ["Al", 0.2072, 0.1113, 0.8334], ["Al", 0.6396, 0.5161, 0.7543], ["N", 0.2837, 0.0088, 0.6224], ["Al", 0.6771, 0.2314, 0.632], ["N", 0.6644, 0.1795, 0.8912], ["Al", 0.8409, 0.9044, 0.6438], ["Al", 0.9165, 0.3684, 0.5215], ["Al", 0.811, 0.1319, 0.702], ["Al", 0.1111, 0.8292, 0.6253], ["Al", 0.6212, 0.2937, 0.5347], ["Al", 0.1076, 0.3906, 0.7064], ["N", 0.6552, 0.1674, 0.7981], ["N", 0.2857, 0.3283, 0.4831], ["N", 0.3367, 0.0586, 0.8351], ["Al", 0.0377, 0.8276, 0.2747], ["O", 0.7512, 0.9274, 0.8117], ["N", 0.1178, 0.3371, 0.3151], ["N", 0.0365, 0.3425, 0.4157], ["N", 0.1023, 0.6664, 0.6008], ["Al", 0.3071, 0.4205, 0.6161], ["N", 0.598, 0.0355, 0.2613], ["Al", 0.3938, 0.6909, 0.5249], ["N", 0.4765, 0.5074, 0.6526], ["N", 0.9376, 0.6742, 0.318], ["Al", 0.4033, 0.2493, 0.4824], ["N", 0.8424, 0.7529, 0.4948], ["N", 0.3455, 0.7165, 0.683], ["Al", 0.4982, 0.9153, 0.6875], ["Al", 0.915, 0.7214, 0.7052], ["N", 0.3478, 0.8272, 0.5412], ["N", 0.99, 0.2047, 0.7304], ["N", 0.1533, 0.612, 0.373], ["N", 0.9636, 0.2298, 0.8419], ["Al", 0.8435, 0.4492, 0.7089], ["Al", 0.0776, 0.2285, 0.7895], ["Al", 0.9155, 0.9808, 0.267], ["Al", 0.0414, 0.417, 0.3504], ["Al", 0.342, 0.4773, 0.7972], ["Al", 0.2689, 0.9982, 0.6923], ["N", 0.2513, 0.2429, 0.5902], ["N", 0.9946, 0.9062, 0.6083], ["Al", 0.7863, 0.6452, 0.3717], ["Al", 0.3109, 0.7182, 0.8259], ["Al", 0.5324, 0.4358, 0.2881], ["N", 0.1117, 0.8086, 0.6929], ["N", 0.519, 0.3335, 0.7408], ["N", 0.7338, 0.2577, 0.6973], ["Al", 0.7828, 0.1438, 0.2799], ["Al", 0.2596, 0.0542, 0.3116], ["Al", 0.8871, 0.0814, 0.5139], ["Al", 0.1557, 0.2349, 0.5308], ["Al", 0.1855, 0.6981, 0.7185], ["N", 0.1842, 0.7389, 0.7869], ["Al", 0.331, 0.2891, 0.7361], ["N", 0.6134, 0.5108, 0.3531], ["Al", 0.0222, 0.0408, 0.7289], ["N", 0.1288, 0.8534, 0.5073], ["N", 0.3634, 0.5923, 0.5808], ["Al", 0.0759, 0.3099, 0.2519], ["N", 0.7093, 0.0165, 0.5403], ["Al", 0.0799, 0.418, 0.8543], ["N", 0.1392, 0.4157, 0.6392], ["Al", 0.7158, 0.3854, 0.4425], ["Al", 0.3392, 0.9622, 0.4926], ["N", 0.4815, 0.9534, 0.4505], ["N", 0.4146, 0.0098, 0.7276], ["Al", 0.9127, 0.1401, 0.4046], ["Al", 0.8187, 0.5015, 0.29], ["N", 0.0437, 0.0517, 0.5091], ["Al", 0.9914, 0.9346, 0.3727], ["N", 0.2616, 0.5415, 0.8415], ["N", 0.8198, 0.5613, 0.6591], ["N", 0.0079, 0.2686, 0.5389], ["N", 0.3829, 0.7594, 0.2772], ["N", 0.4194, 0.5146, 0.2943], ["N", 0.8465, 0.3539, 0.3122], ["H", 0.1895, 0.4683, 0.182], ["H", 0.5478, 0.7054, 0.1783], ["H", 0.9398, 0.841, 0.1931], ["H", 0.2412, 0.977, 0.2212], ["H", 0.0468, 0.9573, 0.9028], ["H", 0.9161, 0.5152, 0.8689], ["H", 0.0667, 0.1077, 0.9176], ["H", 0.6713, 0.1807, 0.9275]]}, "definitions": "The barrier for holes is the channel's valence edge less the insulator's, and that for electrons is the insulator's conduction edge less the channel's. By our own rule, the glass's valence edge passes over one filled level for every 20 anions, which in oxides usually puts it 0.2 to 0.7 eV under the highest, and with nitrogen can put it further. Its conduction edge passes over up to as many empty levels that are spread over fewer than ten atoms.", "run_times": ["r²SCAN and HSE06 on the channel in our DFT code, 2 runs (3 to 12 atoms): 8 to 30 s each on 16 vCPUs (AMD EPYC, Intel Xeon).", "melt, quench and vibrations of the glass with PET-MAD, 6 runs (142 atoms): 3,089 to 3,964 s each on 4 vCPUs (AMD EPYC).", "r²SCAN relaxation of the glass in our DFT code, 6 runs (142 atoms): 77 to 174 s each on 16 vCPUs (AMD EPYC, Intel Xeon).", "levels of the glass in our DFT code, once with HSE06 and twice with dielectric-dependent PBE0, 6 runs (142 atoms): 147 to 551 s each on 16 vCPUs (AMD EPYC, Intel Xeon).", "melt and quench of the film with PET-MAD, 16 runs (169 atoms): 2,270 to 3,282 s each on 4 vCPUs (AMD EPYC).", "relaxation of the sheet on the film with PET-MAD and D3, 16 runs (205 atoms): 475 to 1,348 s each on 4 vCPUs (AMD EPYC).", "r²SCAN+rVV10 relaxation of the stack in our DFT code, 16 runs (205 atoms): 54 to 188 s each on 16 vCPUs (AMD EPYC, Intel Xeon)."]}